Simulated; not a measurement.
{"formula": "BaSnN2", "space_group": "I-42d", "property": "effective masses", "method": {"name": "r²SCAN without spin–orbit coupling or phonons, as the bare bands' conductivity masses, averaged over each edge's carriers at 300 K", "program": "The DFT code and BoltzTraP2 26.3.1", "known_error": "In our tests against HSE06 with spin–orbit coupling, r²SCAN's mean masses were 8% off for the electrons of 12 semiconductors and 13% off for the holes of nine, which were mostly too light."}, "notes": ["A carrier's mass is the harmonic mean over directions.", "The distance to the next band is the least at one k-point, among the states within 0.1 eV of the edge.", "Coordinates of k are in the reciprocal axes of the conventional cell.", "The remaining notes are on the crystal's structure and ground state.", "The gap in r²SCAN is typically 20 to 30% too narrow, by our tests."], "structure": {"cell": {"a": 6.135, "c": 7.884}, "sites": [["Ba", "4a", 0, 0, 0], ["Sn", "4b", 0, 0, 0.5], ["N", "8d", 0.3362, 0.25, 0.125]], "relaxed_in": "r²SCAN", "starting_structure": "a calculated one from the Alexandria database"}, "values": {"electron_mass_mₑ": 0.34, "electron_masses_by_direction_mₑ": {"in the ab plane": 0.36, "along c": 0.29}, "electron_density_of_states_mass_mₑ": 0.33, "effective_density_of_conduction_states_at_300_K_per_cm3": 4.7e+18, "conduction_bottom_at": "Γ", "distance_to_the_next_conduction_band_eV": 1.37, "hole_mass_mₑ": 1.6, "hole_masses_by_direction_mₑ": {"in the ab plane": 2.3, "along c": 0.98}, "hole_density_of_states_mass_mₑ": 4.0, "effective_density_of_valence_states_at_300_K_per_cm3": 2e+20, "valence_top_at": "near k = (0.14, 0.14, 0)", "distance_to_the_next_valence_band_eV": 0.22}, "ground_state": {"method": "r²SCAN", "program": "dft", "energy_above_hull_meV_per_atom": 82, "magnetic_order": "none"}, "run_times": {"this_property": ["r²SCAN single point with band energies, 4 runs (8 atoms, 75 k-points): from 5 s (bands at 1 k-point) to 25 s (bands at 172 k-points) on 4 vCPUs (AMD EPYC), summing to 50 s.", "r²SCAN single point with band energies, 3 runs (8 atoms, 75 k-points): from 9 s (bands at 320 k-points) to 12 s (bands at 204 k-points) on 16 vCPUs (AMD EPYC), summing to 31 s.", "BoltzTraP2, band interpolation and Boltzmann transport (8 atoms, 4 bands, 427 irreducible k-points): 14 s on 4 vCPUs (AMD EPYC).", "Together these used 13 vCPU-minutes."]}}